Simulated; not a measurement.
{"formula": "Pr6Fe13Ag", "space_group": "I4/mcm", "property": "orbital make-up of the electronic states", "method": {"name": "r²SCAN, with Löwdin's projections of the states", "program": "our DFT code", "known_error": "In our tests on 61 crystals, our DFT code and VASP agreed within 0.05 eV on a centre and 1 point on a share nine times in ten, but another choice of orbitals often changes a share by 10 to 60% of itself, and typically moves a centre by 0.1 eV, or by 0.3 for an early metal's d and 0.7 for a metal's p."}, "notes": ["Our DFT code projects the states on free atoms' orbitals, made orthogonal by Löwdin's method, and our own script averages over energy, so counts and shares are approximate.", "A shell's centre is the mean energy of the middle 80% of its filled states, over all its element's atoms, and its marks are the means around their 10% and 90% points. Its count includes its share of the bonds, so a formally empty shell has one too.", "Energies are from the Fermi level, and states are counted down to −12 eV, or −17 for Pr 5d. A shell may have gaps between its marks, so its centre is a mean and needn't be a level. Weight in a distant band can pull a mark far out, and the centre too.", "Densities of states are of both spins, and are converged to about 5%, except beside narrow peaks and in dips. Those at the Fermi level are averaged over about 0.1 eV, so beside a steep edge they take in its tail.", "The rest of the states lies in shells that aren't named, such as most elements' outer s, or in no orbital, as between the atoms. Most metals' empty p shells aren't projected on, so their neighbours' counts and shares take in part of that weight.", "The d shell of Pr is wide enough to take in part of the neighbours' states, so its weight in the filled states and at the Fermi level can be too high.", "The remaining notes are on the crystal's structure and ground state.", "Pr is calculated as trivalent, with its 4f electrons held in the core, so their moment and levels are left out. Its PAW file is pslibrary's, regenerated with an added f projector that was set by agreement with VASP.", "r²SCAN puts the magnetic metals Cr, Fe and Co too low in energy beside many of their compounds, so one that has been made can seem unstable, most of all where that element is among its competing phases.", "r²SCAN can give a metal moments that are too large, or that the real one lacks, and can choose the wrong order."], "values": {"filled_shells": {"Pr 5d": {"electrons_per_atom": 2.5, "centre_eV": -1.41, "lower_mark_eV": -3.8, "upper_mark_eV": -0.2}, "Fe 3d": {"electrons_per_atom": 6.7, "centre_eV": -2.54, "lower_mark_eV": -4.4, "upper_mark_eV": -0.9}, "Ag 4d": {"electrons_per_atom": 9.7, "centre_eV": -5.01, "lower_mark_eV": -5.1, "upper_mark_eV": -4.9}}, "states_at_the_fermi_level_per_eV_per_atom": 0.84, "mean_states_per_eV_per_atom_in_ranges_from_the_fermi_level": {"−1.5 to 0 eV": 1.21, "−0.3 to 0 eV": 0.81, "0 to 0.3 eV": 0.81, "0 to 1.5 eV": 0.95}, "shares_at_the_fermi_level_percent": {"Fe 3d": 42, "Pr 5d": 37, "the rest": 20}, "states_at_the_fermi_level_per_eV_per_atom_of_its_element": {"Pr 5d": 1.04, "Fe 3d": 0.54, "Ag 4d": 0.047}}, "structure": {"cell": {"a": 8.157, "c": 23.134}, "sites": [["Pr", "8f", 0, 0, 0.1105], ["Pr", "16l", 0.1601, 0.6601, 0.1886], ["Fe", "4d", 0, 0.5, 0], ["Fe", "16k", 0.0679, 0.207, 0], ["Fe", "16l", 0.1153, 0.6153, 0.4072], ["Fe", "16l", 0.1772, 0.6772, 0.0586], ["Ag", "4a", 0, 0, 0.25]], "relaxed_in": "r²SCAN", "starting_structure": "a calculated one from the Materials Project"}, "ground_state": {"method": "r²SCAN", "program": "our DFT code", "energy_above_hull_meV_per_atom": 37, "magnetic_order_without_4f_moments": "antiferromagnetic"}, "notes_on_the_results": {"notes": ["Within 1.5 eV of the Fermi level the density of states, per eV and atom and averaged over about 0.1 eV, is highest (1.69) at −1.45 eV. Within 1.5 eV of the Fermi level it is lowest (0.62) at +0.60 eV."]}, "run_times": {"this_property": ["Our DFT code, r²SCAN single point with density of states (80 atoms, 75 k-points, 192-point k-mesh for the density of states, spin-polarised): 17 min on 16 vCPUs (AMD EPYC)."]}}